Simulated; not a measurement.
{"formula": "SrY2PdO6", "space_group": "P2_1/c", "property": "band gap", "method": {"name": "HSE06, without phonons or spin–orbit coupling, but for the values that name the coupling", "program": "dft", "known_error": "We have no test on such crystals, and in our tests on nine compounds of Pd, Pt or Ir without moments, none an oxide, fluoride or chloride, HSE06 missed the measured gap by 0.3 eV on average, either way."}, "notes": ["If this gap lies between the filled and the empty d levels of Pd, excitations within that shell can absorb light far below it.", "HSE06's band edges were sought on its k-mesh, at points where the ground state's bands lie at or near their edges, and where its own levels pointed to a narrower gap. So a place that symmetry doesn't fix is usually taken from those bands, and is only rough.", "Coordinates of k are in the reciprocal axes of the conventional cell."], "caution": "The crystal's structure or ground state is in some doubt; see the notes after the results.", "structure": {"cell": {"a": 5.519, "b": 6.004, "c": 9.983, "beta": 124.26}, "sites": [["Y", "4e", 0.2281, 0.0376, 0.7185], ["Sr", "2a", 0, 0, 0], ["Pd", "2d", 0.5, 0, 0.5], ["O", "4e", 0.1488, 0.1225, 0.2888], ["O", "4e", 0.2108, 0.657, 0.0236], ["O", "4e", 0.4576, 0.2397, 0.1198]], "relaxed_in": "r²SCAN", "starting_structure": "a guess, made by putting other elements into a known structure and scaling its cell"}, "values": {"band_gap_eV": 3.41, "gap_type": "indirect", "valence_top_at": "zone-boundary point k = (0.5, 0, −1)", "conduction_bottom_at": "zone-boundary point k = (0.5, 0.5, −1)", "least_direct_gap_eV": 3.57, "least_direct_gap_at": "near k = (0.46, 0.46, −0.94)", "band_gap_with_spin_orbit_eV": 3.4}, "ground_state": {"method": "r²SCAN", "program": "dft", "energy_above_hull_meV_per_atom": 120, "band_gap_eV": 2.07, "magnetic_order": "none"}, "notes_on_the_results": {"notes": ["The gap with spin–orbit coupling is HSE06's, less the 0.01 eV that the coupling takes from the gap in r²SCAN on this structure.", "The remaining notes are on the crystal's structure and ground state.", "The crystal's relaxation moved far from the starting structure."]}, "run_times": {"this_property": ["HSE06 single point with band energies (20 atoms, 36 k-points, bands at 8 k-points): 35 s on 16 vCPUs (AMD EPYC).", "r²SCAN+SOC single point with band energies (20 atoms, 36 k-points, with a search for the band edges over many further k-points): 18 s on 16 vCPUs (AMD EPYC).", "Together these used 14 vCPU-minutes.", "Of these, the runs added for a study of the band edges with spin–orbit coupling (methods run: r²SCAN+SOC) used 4.8 vCPU-minutes.", "A calculation may also rest on runs that weren't added for it."]}}